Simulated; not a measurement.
{"formula": "Ni2Zn11", "space_group": "I-43m", "property": "orbital make-up of the electronic states", "method": {"name": "r²SCAN, with Löwdin's projections of the states", "program": "our DFT code", "known_error": "In our tests on 61 crystals, our DFT code and VASP agreed within 0.05 eV on a centre and 1 point on a share nine times in ten, but another choice of orbitals often changes a share by 10 to 60% of itself, and typically moves a centre by 0.1 eV, or by 0.3 for an early metal's d and 0.7 for a metal's p."}, "notes": ["Our DFT code projects the states on free atoms' orbitals, made orthogonal by Löwdin's method, and our own script averages over energy, so counts and shares are approximate.", "A shell's centre is the mean energy of the middle 80% of its filled states, over all its element's atoms, and its marks are the means around their 10% and 90% points. Its count includes its share of the bonds, so a formally empty shell has one too.", "In our tests against measurement (in arXiv:1505.05245 and arXiv:2007.11150), r²SCAN put the d states of Zn and Cd 1.6 to 3.2 eV too high.", "Energies are from the Fermi level, and states are counted down to −12 eV, or −17 for Zn 3d. A shell may have gaps between its marks, so its centre is a mean and needn't be a level. Weight in a distant band can pull a mark far out, and the centre too.", "Densities of states are of both spins, and are converged to about 5%, except beside narrow peaks and in dips. Those at the Fermi level are averaged over about 0.1 eV, so beside a steep edge they take in its tail."], "caution": "Some of these results are doubtful; see the notes after them.", "values": {"filled_shells": {"Ni 3d": {"electrons_per_atom": 9.1, "centre_eV": -2.29, "lower_mark_eV": -3.6, "upper_mark_eV": -1.4}, "Zn 3d": {"electrons_per_atom": 10.0, "centre_eV": -8.15, "lower_mark_eV": -8.9, "upper_mark_eV": -7.5}}, "states_at_the_fermi_level_per_eV_per_atom": 0.13, "mean_states_per_eV_per_atom_in_ranges_from_the_fermi_level": {"−1.5 to 0 eV": 0.31, "−0.3 to 0 eV": 0.092, "0 to 0.3 eV": 0.21, "0 to 1.5 eV": 0.27}, "shares_at_the_fermi_level_percent": {"Ni 3d": 17, "Zn 3d": 2, "the rest": 81}, "states_at_the_fermi_level_per_eV_per_atom_of_its_element": {"Ni 3d": 0.14, "Zn 3d": 0.003}}, "structure": {"cell": {"a": 8.815}, "sites": [["Ni", "8c", 0.1717, 0.1717, 0.1717], ["Zn", "8c", 0.3953, 0.3953, 0.3953], ["Zn", "12e", 0.355, 0, 0], ["Zn", "24g", 0.1932, 0.1932, 0.4554]], "relaxed_in": "r²SCAN", "starting_structure": "a measured one from the Crystallography Open Database"}, "ground_state": {"method": "r²SCAN", "program": "our DFT code", "energy_above_hull_meV_per_atom": 0, "magnetic_order": "none"}, "notes_on_the_results": {"notes": ["Within 1.5 eV of the Fermi level the density of states, per eV and atom and averaged over about 0.1 eV, is highest (0.73) at −1.30 eV. It stays above half of that from −1.53 to −0.98 eV, which reaches beyond those 1.5 eV. Within 1.5 eV of the Fermi level it is lowest (0.091) at −0.15 eV.", "The rest of the states lies in shells that aren't named, such as most elements' outer s, or in no orbital, as between the atoms. At the Fermi level it is so large that the named shells are a poor description. Most metals' empty p shells aren't projected on, so their neighbours' counts and shares take in part of that weight."]}, "run_times": {"this_property": ["Our DFT code, r²SCAN single point with density of states (26 atoms, 6×6×6 k-mesh, 11×11×11 k-mesh for the density of states): 60 s on 16 vCPUs (AMD EPYC)."]}}